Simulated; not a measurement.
{"formula": "CdF2", "space_group": "Fm-3m", "property": "the electronic and static permittivities, Born charges and optical vibrations at Γ", "method": {"name": "the dielectric response, starting from the crystal as relaxed in BLYP", "program": "our DFT code", "run_in": "BLYP", "as_run": ["Our DFT code calculated the response to a field and the vibrations at Γ by perturbation theory in BLYP, for the relaxed crystal."], "by_quantity": ["birefringence: BLYP, of the electrons alone, at long wavelengths; in size", "refractive index: BLYP, of the electrons alone, at long wavelengths"], "in_general": "Perturbation theory gives the electronic permittivity and, except in most magnets, the Born charges. Where it can't take the ground state's functional, another stands in. Harmonic vibrations give the ions' part. Against measurements, r²SCAN's electronic permittivity was typically 5% off (HSE06's 2%), at worst 31% high or 66% low, and the top frequency 3%. Across 120 crystals, r²SCAN's static permittivity was typically 4% off below 20, and 21% above. Our DFT code gives the electrons' response and force constants. A repeat uses VASP. Our own scripts take slopes where runs give only forces or Berry phases, impose symmetry and sum rules, find the modes, and apply Gonze and Lee's formulas."}, "notes": ["Our DFT code calculated the response to a field and the vibrations at Γ by perturbation theory in BLYP, for the relaxed crystal."], "structure": {"cell": {"a": 5.533}, "sites": [["Cd", "4a", 0, 0, 0], ["F", "8c", 0.25, 0.25, 0.25]], "relaxed_in": "BLYP", "starting_structure": "a measured one from the Crystallography Open Database"}, "values": {"electronic_permittivity": 2.84, "static_permittivity": 10.3, "refractive_index": 1.686, "birefringence": 0, "lowest_optical_vibration_at_Γ_in_cm⁻¹": 185, "highest_vibration_at_Γ_without_the_longitudinal_shift_in_cm⁻¹": 279, "highest_vibration_at_Γ_with_the_longitudinal_shift_in_cm⁻¹": 351}, "notes_on_the_results": {"notes": ["Electronic permittivity ε∞, with the ions held: 2.84. Well below the gap and above the vibrations, the mean gives a refractive index of 1.686.", "Born charges in e, as means over directions: Cd +2.49, F −1.24.", "Static permittivity, with the ions free and the cell held: 10.3. The ions' part comes from the vibration at 185 cm⁻¹, whose kinetic energy is 75% F and 25% Cd.", "Optical vibrations at Γ, without the longitudinal shift, in cm⁻¹: 185* (×3), 279 (×3). Those marked * are infrared-active. The lowest one's kinetic energy is 75% F and 25% Cd, and the highest one's 100% F. With the field that a long polar wave brings, the highest frequency in any direction is 351 cm⁻¹, and that vibration's kinetic energy is 75% F and 25% Cd."]}, "run_times": {"this_calculation": ["Our DFT code, BLYP DFPT Γ-point phonons, permittivity and Born charges with their ground state (3 atoms, 6×6×6 k-mesh, 6×6×6 k-mesh for the field's response in a reduced basis): 10 s on 4 vCPUs (Intel Xeon)."]}}